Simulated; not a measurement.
{"formula": "Ni2IrCu2Zn2", "space_group": "C2/m", "property": "plasma frequency and Fermi velocity", "method": {"name": "r²SCAN", "program": "The DFT code and BoltzTraP2 26.3.1", "known_error": "In our tests on 28 metals, its plasma frequencies missed the measured ones by 13% in the median and were mostly too high, most of all in the magnets Fe and FeSn, at 1.7 and 2.6 times the measured."}, "notes": ["BoltzTraP2 interpolated the bands from 1796 irreducible k-points. The sums over the Fermi surface are at 300 K, without spin–orbit coupling. The plasma frequency is Drude's, unscreened. All electrons are taken to have one mean free path λ, which isn't calculated. Correlations that make electrons heavier are left out."], "structure": {"cell": {"a": 8.036, "b": 3.69, "c": 5.758, "beta": 98.16}, "sites": [["Ni", "4i", 0.2832, 0, 0.8563], ["Ir", "2a", 0, 0, 0], ["Cu", "4i", 0.1453, 0, 0.433], ["Zn", "4i", 0.425, 0, 0.2803]], "relaxed_in": "r²SCAN", "starting_structure": "a calculated one from the Alexandria database"}, "values": {"plasma_frequency_eV": 4.2, "rms_fermi_velocity_1e5_m_per_s": 4.19, "resistivity_times_mean_free_path_1e-16_ohm_m2": 13.1, "lowest_plasma_frequency_eV": 3.31, "highest_plasma_frequency_eV": 4.8, "resistivity_times_mean_free_path_along_best_axis_1e-16_ohm_m2": 10.9, "resistivity_times_mean_free_path_along_worst_axis_1e-16_ohm_m2": 17.8}, "ground_state": {"method": "r²SCAN", "program": "dft", "energy_above_hull_meV_per_atom": 67, "magnetic_order": "none"}, "notes_on_the_results": {"notes": ["The plasma frequency is 4.80 eV along b, 4.35 at 23° from [10−1] and 3.31 at 4° from [101], with a root mean square of 4.20. On their own k-mesh, these sums have 0.46 states per eV and atom at the Fermi level.", "The resistivity times λ is 10.9 × 10⁻¹⁶ Ω m² along b, 12.4 at 22° from [10−1] and 17.8 at 3° from [101], with a harmonic mean of 13.1."]}, "run_times": {"this_property": ["r²SCAN single point with band energies, 6 runs (7 atoms, 576 k-points): from 8 s (bands at 239 k-points) to 22 s (bands at 898 k-points) on 16 vCPUs (Intel Xeon), summing to 94 s.", "BoltzTraP2, band interpolation and Boltzmann transport, 3 runs (7 atoms, 6 bands): from 8 s (239 irreducible k-points) to 21 s (1,796 irreducible k-points) on 4 vCPUs (AMD EPYC), summing to 40 s.", "Together these used 28 vCPU-minutes."]}}